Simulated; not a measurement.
{"formula": "TaNiPt14", "space_group": "P4/mmm", "property": "magnetic ground state among collinear orders", "method": {"name": "r²SCAN", "program": "dft", "known_error": "On metals of V to Ni other than oxides and halides in our tests, it told rightly whether a magnet has a net moment or is an antiferromagnet in 82 of 96, made strong magnets' net moments 14% too large on average, and gave moments to 13 of 22 that have no magnetic order. Its competing phases and elements may have used any of our builds. Put on one zero, their energies agreed within 0.13 meV per atom in nine of ten, but about one magnetic run in fifty ended in another state."}, "notes": ["The moments are spins alone, and a site's is that within a sphere whose radius is about 0.4 of its atom's shortest bond.", "A label such as Pt4 counts that element's sites, in the structure's order.", "The values with spin–orbit coupling rest on a further run, with no atom moved and the spins started along c. All the others leave it out.", "Plain r²SCAN's moments in the antiferromagnetic metals that we tested were about right where the measured ones are large, but 1 to 2 μB too high where those are about 2 μB or less. Plain r²SCAN also gives moments, small or large, to many metals that have no magnetic order."], "caution": "Some of these results are doubtful; see the notes after them.", "structure": {"cell": {"a": 5.547, "c": 7.877}, "sites": [["Ta", "1a", 0, 0, 0], ["Ni", "1c", 0.5, 0.5, 0], ["Pt", "1b", 0, 0, 0.5], ["Pt", "1d", 0.5, 0.5, 0.5], ["Pt", "2e", 0, 0.5, 0.5], ["Pt", "2f", 0, 0.5, 0], ["Pt", "8r", 0.2509, 0.2509, 0.2415]], "relaxed_in": "r²SCAN", "starting_structure": "a calculated one from the Alexandria database"}, "values": {"magnetic_order": "antiferromagnetic", "kind_of_order_is_decided_in_this_method": true, "net_moment_μB_per_formula_unit": 0.0, "site_moments_μB": {"Ni": [1.12, -1.12], "Pt4": [0.07, -0.07], "Pt5": [0.07, -0.07]}, "with_spin_orbit": {"sizes_of_spin_moments_μB": {"Ni": 1.07}}, "without_it_on_the_same_k_points": {"sizes_of_spin_moments_μB": {"Ni": 1.13}}, "list_of_orders": [{"order": "the ground state's order (spins opposed in none of the Ni–Ni pairs at 5.55 Å and all at 7.86 Å)", "energy_meV_per_magnetic_atom": -19.1}, {"order": "spins opposed in half of the Ni–Ni pairs at 5.55 Å and none at 7.86 Å", "energy_meV_per_magnetic_atom": -13.6}, {"order": "spins opposed in all of the Ni–Ni pairs at 5.55 Å and all at 7.86 Å", "energy_meV_per_magnetic_atom": -0.8}, {"order": "parallel spins", "energy_meV_per_magnetic_atom": 0}]}, "ground_state": {"method": "r²SCAN", "program": "dft", "energy_above_hull_meV_per_atom": 38}, "notes_on_the_results": {"notes": ["By their coarse meshes of k-points, the list's energies can be several meV off.", "Spins are parallel out to 7.85 Å, and opposed in all of the Ni–Ni pairs at 7.88 Å and in all at 9.63 Å. The spins form alternating (001) layers, 7.9 Å apart.", "This is the lowest state found from seven collinear starts. The list's distances and energies, per Ni, are from rougher runs with fewer k-points, on the structure relaxed from parallel spins. With the two compared states relaxed and with the full k-points, this state lies 22 meV per Ni below parallel spins. The list leaves out further states, from +10.8 up."]}}